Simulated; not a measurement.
{"formula": "RbPt2Se3", "space_group": "R-3m", "property": "electric field gradients and quadrupole couplings", "method": {"name": "r²SCAN+rVV10", "program": "dft", "known_error": "In our tests on 74 crystals, 83 quadrupole couplings of various elements lay typically 10% from the measured ones, and within 25% four times in five, though small ones can be far off."}, "notes": ["The gradients are for atoms at rest. Vzz is the tensor's principal value of largest size. A coupling is the size of eQVzz/h, for the isotope's tabulated quadrupole moment Q (Stone, IAEA, INDC(NDS)-0833, 2021). A site's number counts its element's sites in the structure's order.", "Spin–orbit coupling is left out, which can move the gradients at and beside Pt. In our tests it moved some heavy elements' by next to nothing, and Bi's in Bi₂Se₃ by over half.", "The remaining notes are on the crystal's structure and ground state.", "The gap in r²SCAN+rVV10 is typically 20 to 30% too narrow, by our tests.", "With spin–orbit coupling a gap in r²SCAN+rVV10 is usually too narrow, so it needn't be nearer the real one than the gap without."], "caution": "Some of these results are doubtful; see the notes after them.", "values": {"sites": {"Rb": {"Vzz_1e21_V_per_m2": -4.06, "asymmetry": 0.0, "Vzz_axis": "along c", "isotope": "87Rb", "quadrupole_coupling_size_MHz": 13.1, "highest_NQR_line_MHz": 6.55}, "Pt1": {"Vzz_1e21_V_per_m2": null}, "Pt2": {"Vzz_1e21_V_per_m2": null}, "Se": {"Vzz_1e21_V_per_m2": -11.2, "asymmetry": 0.38}}}, "structure": {"cell": {"a": 7.387, "c": 19.98}, "sites": [["Rb", "6c", 0, 0, 0.1999], ["Pt", "3a", 0, 0, 0], ["Pt", "9e", 0.5, 0, 0], ["Se", "18h", 0.1626, 0.8374, 0.6038]], "relaxed_in": "r²SCAN+rVV10", "starting_structure": "a calculated one from the Materials Project"}, "ground_state": {"method": "r²SCAN+rVV10", "program": "dft", "energy_above_hull_meV_per_atom": 0, "magnetic_order": "none"}, "notes_on_the_results": {"notes": ["In 10²¹ V/m², Vzz comes out as +9.35 (asymmetry 0.00) at Pt1 and +14.0 (asymmetry 0.47) at Pt2. That isn't given as a value, since it's what is left of large parts that cancel, on which our codes have disagreed."]}, "run_times": {"this_property": ["r²SCAN+rVV10 single point with electric field gradients (12 atoms, 5×5×5 k-mesh): 20 s on 4 vCPUs (AMD EPYC)."]}}